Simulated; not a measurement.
{"formula": "ZrCo2Si2", "space_group": "I4/mmm", "property": "vacancy", "of": {"defect": "Si vacancy", "charge": 0}, "method": {"name": "r²SCAN supercell, relaxed in a fixed cell", "program": "dft", "known_error": "In 25 pure metals the vacancy's energy was 0.3 eV from the measured one on average and up to 1.1 eV off; no alloy or metallic compound was checked, and of magnetic compounds only two oxides, whose O vacancies were 0.3 and 0.9 eV too high."}, "notes": ["It is in a supercell of 60 atoms that repeats every 9.6 Å.", "In the compound the chemical potential of Si is at most its element's, and wherever it is lower, the vacancy costs less by as much."], "values": {"formation_energy_with_its_atom_put_in_its_element_eV": 3.82, "the_same_with_no_atom_moved_eV": 4.07, "element_as": "Si (space group Fd-3m)", "change_of_net_moment_muB": 0.0}, "structure": {"cell": {"a": 3.72, "c": 9.598}, "sites": [["Zr", "2a", 0, 0, 0], ["Co", "4d", 0, 0.5, 0.25], ["Si", "4e", 0, 0, 0.3772]], "relaxed_in": "r²SCAN", "starting_structure": "a calculated one from the Materials Project"}, "ground_state": {"method": "r²SCAN", "program": "dft", "energy_above_hull_meV_per_atom": 0, "magnetic_order": "none"}, "notes_on_the_results": {"notes": ["Relaxing moves the nearest atoms: 4 Co by 0.10 Å inwards; 1 Si by 0.18 Å inwards.", "A learned potential (PET-OMat) gave DFT its first guess, and found no other low minimum by pushing the atoms around this vacancy."]}, "run_times": {"this_property": ["The learned potential PET-OMat, relaxations of a supercell with a vacancy (59 atoms, 1 defect position): 23 s on 16 vCPUs (AMD EPYC).", "r²SCAN relaxation in a fixed cell, 2 runs (3×3×3 k-mesh, 4 steps): 33 s (60 atoms) and 41 s (59 atoms) on 16 vCPUs (AMD EPYC).", "r²SCAN single point, 5 runs: from 21 s (5 atoms, 2,160 k-points) to 1.7 min (59 atoms, 3×3×3 k-mesh, spin-polarised) on 16 vCPUs (AMD EPYC), summing to 5.8 min.", "r²SCAN single point (5 atoms, 324 k-points): 7 s on 4 vCPUs (AMD EPYC).", "Together these used 2.0 vCPU-hours.", "Its runs, timed or not, include those on the perfect crystal, but not any shared ones behind its element's energy."]}}